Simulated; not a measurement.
{"formula": "VO(OH)", "space_group": "Pnma", "property": "effective masses", "method": {"name": "r²SCAN+U without spin–orbit coupling or phonons, as the bare bands' conductivity masses, averaged over each edge's carriers at 300 K", "program": "The DFT code and BoltzTraP2 26.3.1"}, "notes": ["A carrier's mass is the harmonic mean over directions.", "The distance to the next band is the least at one k-point, among the states within 0.1 eV of the edge.", "A density-of-states mass is that of one band with both spins which would hold as many carriers.", "The moments are held in their order, which a real crystal may have lost at 300 K. Another order, even of nearly the same energy, can halve or double a heavy mass.", "These masses can depend strongly on the U, and with the same U two codes differed by a quarter in one of our tests. Real carriers in such a crystal may hop as small polarons, which are left out.", "Coordinates of k are in the reciprocal axes of the conventional cell.", "The remaining notes are on the crystal's structure and ground state.", "In our tests on oxides, the gap in r²SCAN with a U missed measured ones by 0.5 eV on average, and was about as often too wide as too narrow.", "r²SCAN+U can choose the wrong magnetic order, or give one to a crystal that really has none."], "caution": "Some of these results are doubtful; see the notes after them.", "values": {"electron_mass_mₑ": 3.6, "electron_masses_by_direction_mₑ": {"along c": 2.2, "along b": 3.5, "along a": 12}, "electron_density_of_states_mass_mₑ": 4.2, "effective_density_of_conduction_states_at_300_K_per_cm3": 2.1e+20, "conduction_bottom_at": "near k = (0, 0.24, 0)", "distance_to_the_next_conduction_band_of_its_spin_eV": 0.0, "distance_to_the_conduction_bottom_of_the_other_spin_eV": 1.39, "hole_mass_mₑ": 3.1, "hole_masses_by_direction_mₑ": {"along b": 2.4, "along c": 2.5, "along a": 7.2}, "hole_density_of_states_mass_mₑ": 3.4, "effective_density_of_valence_states_at_300_K_per_cm3": 1.6e+20, "valence_top_at": "near k = (0, 0.24, 0)", "distance_to_the_next_valence_band_of_its_spin_eV": 0.0, "distance_to_the_valence_top_of_the_other_spin_eV": 2.63}, "structure": {"cell": {"a": 9.863, "b": 3.086, "c": 4.621}, "sites": [["V", "4c", 0.1462, 0.25, 0.0521], ["O", "4c", 0.2978, 0.25, 0.7944], ["O", "4c", 0.4449, 0.25, 0.3068], ["H", "4c", 0.415, 0.25, 0.1048]], "relaxed_in": "r²SCAN+U (U = 1 eV on V)", "starting_structure": "a calculated one from the Materials Project"}, "ground_state": {"method": "r²SCAN+U", "program": "dft", "energy_above_hull_meV_per_atom": 0, "magnetic_order": "ferromagnetic"}, "notes_on_the_results": {"notes": ["The gap of these bands, 0.81 eV, is well under HSE06's, 2.43, but HSE06 can overstate the gaps of such compounds, so either may be the nearer."], "on_the_method": {"known_error": "We have no test on magnets or on bands as narrow as its electrons' and holes', whose masses depend strongly on the functional and the U, and whose real carriers often hop as small polarons."}}, "run_times": {"this_property": ["r²SCAN+U single point with band energies, 5 runs (16 atoms, 256 k-points, spin-polarised): from 12 s (bands at 78 k-points) to 73 s (bands at 270 k-points) on 16 vCPUs (Intel Xeon), summing to 2.7 min.", "BoltzTraP2, band interpolation and Boltzmann transport (16 atoms, 12 bands, 580 irreducible k-points): 10 s on 4 vCPUs (AMD EPYC).", "Together these used 44 vCPU-minutes."]}}